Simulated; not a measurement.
{"formula": "La2RhPd3Al4", "space_group": "P-4m2", "property": "Bader charges", "method": {"name": "r²SCAN, with Bader's analysis of the density", "program": "our DFT code", "known_error": "In our tests on over 100 crystals, our DFT code's and VASP's mean charges of an element differed by 0.01 e in the median, and by about 0.3 e at most, in perchlorates, where our DFT code's match a calculation with all the electrons."}, "notes": ["Sites are numbered by element in the order of the structure's list, and are given only where an element's atoms differ by 0.05 e or more.", "A Bader charge is not an oxidation state: in a salt it's usually smaller, and in an alloy it also counts how the atoms share the space.", "Our own script averages the atoms' charges, and gives any maximum of the density on a bond between two like atoms of a non-metal or metalloid to those atoms.", "Electrons between the atoms, as in an electride, count as an atom's unless the density has a maximum there."], "values": {"mean_charges_e": {"La": 1.55, "Rh": -1.89, "Pd": -2.31, "Al": 1.43}, "charges_of_unlike_sites_e": {"Pd1": -1.68, "Pd2": -2.62, "Al1": 1.35, "Al2": 1.34, "Al3": 1.51}, "mean_basin_volumes_Å3": {"La": 21.8, "Rh": 25.8, "Pd": 28.7, "Al": 9.7}}, "structure": {"cell": {"a": 4.35, "c": 10.263}, "sites": [["La", "2g", 0, 0.5, 0.2465], ["Rh", "1a", 0, 0, 0], ["Pd", "1b", 0.5, 0.5, 0], ["Pd", "2g", 0, 0.5, 0.6314], ["Al", "1c", 0.5, 0.5, 0.5], ["Al", "1d", 0, 0, 0.5], ["Al", "2g", 0, 0.5, 0.88]], "relaxed_in": "r²SCAN", "starting_structure": "a calculated one from the Alexandria database"}, "ground_state": {"method": "r²SCAN", "program": "our DFT code", "energy_above_hull_meV_per_atom": 37, "magnetic_order": "none"}, "run_times": {"this_property": ["Our DFT code, r²SCAN single point with Bader charges (10 atoms, 432 k-points): 49 s on 4 vCPUs (AMD EPYC)."]}}